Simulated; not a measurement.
{"formula": "Y3ScCSb2", "space_group": "Immm", "property": "Mössbauer parameters", "of": {"nucleus": "121Sb"}, "method": {"name": "r²SCAN", "program": "dft", "known_error": "In our tests its isomer shifts missed 16 measured ones by 0.5 mm/s on average, and its quadrupole couplings missed 83 measured ones of various elements, three of them Sb's, by 10% in the median."}, "notes": ["The parameters are for atoms at rest. Velocities are for the γ ray of 37.13 keV. The coupling is eQVzz, for the ground level's tabulated quadrupole moment Q of −543 mb (Stone, IAEA, INDC(NDS)-0833, 2021).", "The hyperfine field rests on the calculated magnetic order, leaves out its orbital and dipolar parts, and isn't given as a value. At Sb in Pd₂MnSb it was 15% too large (Phys. Rev. C 13, OSTI 7362589).", "The isomer shift is against InSb, from the density at the nucleus by a straight line that is fitted to the measured shifts of 16 sites. In our tests that line put InSb itself at +0.47 mm/s, and not at zero. How well it ranks similar crystals hasn't been tested.", "Spin–orbit coupling is left out, which can move the gradients at and beside Sb. In our tests it moved some heavy elements' by next to nothing, and Bi's in Bi₂Se₃ by over half.", "The gradients are those of the magnetic state, whose order, uneven filling of the orbitals or slight distortion can give a site a gradient or an asymmetry that the structure's symmetry forbids."], "caution": "The crystal's structure or ground state is in some doubt; see the notes after the results.", "values": {"sites": {"Sb": {"isomer_shift_mm_per_s": 1.82, "quadrupole_coupling_mm_per_s": -2.85, "Vzz_1e21_V_per_m2": 6.51, "asymmetry": 0.14, "Vzz_axis": "along b", "contact_hyperfine_field_T": null}}}, "structure": {"cell": {"a": 4.505, "b": 4.737, "c": 15.851}, "sites": [["Y", "2a", 0, 0, 0], ["Y", "4j", 0.5, 0, 0.3399], ["Sc", "2c", 0.5, 0.5, 0], ["C", "2d", 0.5, 0, 0.5], ["Sb", "4j", 0.5, 0, 0.1412]], "relaxed_in": "r²SCAN", "starting_structure": "a calculated one from the Alexandria database"}, "ground_state": {"method": "r²SCAN", "program": "dft", "energy_above_hull_meV_per_atom": 24, "magnetic_order": "ferromagnetic"}, "notes_on_the_results": {"notes": ["At Sb the calculation gives a contact hyperfine field of −7.9 T, counted as positive along the crystal's net spin moment.", "By Löwdin's projections, Sb's valence shell holds 1.52 s and 3.99 p electrons, of which the p orbital along the axis of Vzz holds 1.31 electrons, and the two across it 1.34 each on average. These counts move charge from anions to cations, so they compare only between sites with like neighbours, and to about 0.03 electron. In our tests an imbalance of under 0.2 electron followed the gradient poorly. In a few test crystals an s electron was worth about −19 mm/s of shift, and a p electron +1.", "The remaining notes are on the crystal's structure and ground state.", "DFT often gives a metal weak moments that the real one lacks, so this one's may not be real."]}, "run_times": {"this_property": ["r²SCAN single point with electric field gradients, 2 runs (7 atoms, spin-polarised): 49 s (1,125 k-points) and 87 s (2,688 k-points) on 16 vCPUs (AMD EPYC).", "r²SCAN single point (7 atoms, 576 k-points, spin-polarised): 36 s on 16 vCPUs (AMD EPYC).", "Together these used 46 vCPU-minutes."]}}